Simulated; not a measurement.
{"formula": "Al6Ge5", "space_group": "R-3c", "property": "pair of antisites", "of": {"defect": "Al and Ge on each other's sites", "charge": 0}, "method": {"name": "r²SCAN supercell, relaxed in a fixed cell", "program": "dft", "known_error": "It wasn't checked against measurement; in seven tests a larger cell changed it by up to 0.34 eV, and may change it by more where the two atoms aren't neighbours or leave their sites."}, "notes": ["Two nearby atoms of unlike elements, from among Al and Ge, were exchanged in a supercell of 66 atoms that repeats every 11.5 Å, and all atoms were relaxed in the fixed cell.", "Only the neutral defect was calculated, though in a crystal with a gap a charged one may cost less.", "An element's sites are numbered in the order in which the structure lists them."], "structure": {"cell": {"a": 11.456, "c": 11.665}, "sites": [["Al", "36f", 0.0763, 0.2388, 0.4091], ["Ge", "12c", 0, 0, 0.1435], ["Ge", "18e", 0.3498, 0, 0.25]], "relaxed_in": "r²SCAN", "starting_structure": "a calculated one from the Materials Project"}, "values": {"energy_to_exchange_two_nearby_atoms_eV": 1.08}, "ground_state": {"method": "r²SCAN", "program": "dft", "energy_above_hull_meV_per_atom": 47, "magnetic_order": "none"}, "notes_on_the_results": {"notes": ["The cheapest pair is Al–Ge2 (2.55 Å), whose exchange takes 1.08 eV.", "The mean distance to the atoms that were nearest to each site goes from 2.61 to 2.58 Å with Ge on Al's site (2 Al and 3 Ge, which end at 2.50 to 2.68 Å) and from 2.60 to 2.64 Å with Al on Ge2's site (1 Ge and 5 Al, which end at 2.52 to 2.72 Å).", "The crystal's gap in r²SCAN is 0.68 eV, and the swap leaves no level deep in it, and no free electrons or holes.", "A learned potential (PET-OMat) gave DFT its first guesses, and found no other low minimum by pushing the atoms around this pair, leaving aside any in which it goes back. Also relaxed: Al–Ge1 (2.50 Å), 0.07 eV higher; Al–Ge2 (2.63 Å), 0.15 eV higher; Al–Ge2 (2.62 Å), 0.18 eV higher.", "The remaining notes are on the crystal's structure and ground state.", "At its size, the gap in r²SCAN is typically 20 to 40% too narrow, by our tests, and can be under half the real one."]}, "run_times": {"this_property": ["The learned potential PET-OMat, relaxations of a supercell with an antisite pair (66 atoms, 4 defect positions): 34 s on 16 vCPUs (AMD EPYC).", "r²SCAN relaxation in a fixed cell, 5 runs (66 atoms, 9 k-points): from 30 s (4 steps) to 48 s (5 steps) on 16 vCPUs (AMD EPYC), summing to 3.4 min.", "r²SCAN single point, 11 runs: from 8 s (22 atoms, 144 k-points) to 2.1 min (66 atoms, 48 k-points) on 16 vCPUs (AMD EPYC), summing to 11 min.", "r²SCAN single point (22 atoms, 27 k-points): 9 s on 4 vCPUs (AMD EPYC).", "Together these used 4.0 vCPU-hours.", "Its runs, timed or not, include those on the perfect crystal."]}}